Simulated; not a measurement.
{"formula": "Rb2BaTa2O7", "space_group": "I4/mmm", "property": "refractive index and optical absorption", "method": {"name": "r²SCAN by independent particles, moved to HSE06's gap, without excitons, local fields, phonons or spin–orbit coupling", "program": "dft", "known_error": "In our tests on 54 crystals with direct gaps over 1.2 eV, it missed the refractive index measured below the gap by 3% on average, while Abbe numbers were about a quarter too high, and absorption near the edge was often only half the measured."}, "notes": ["The onsets share the error of HSE06's gap. In our tests on 25 oxides of early transition metals to which it gave 2 to 4 eV, HSE06 missed the measured gap, mostly an edge of absorption, by 0.4 eV on average, and was usually too wide.", "Coordinates of k are in the reciprocal axes of the conventional cell.", "The remaining notes are on the crystal's structure and ground state.", "The gap in r²SCAN is typically 20 to 30% too narrow, by our tests."], "caution": "Some of these results are doubtful; see the notes after them.", "values": {"refractive_index_at_long_wavelengths": 1.97, "electronic_permittivity": 3.89, "refractive_index_at_589_nm": 2.02, "refractive_index_at_589_nm_by_polarisation": {"across c": 2.0, "along c": 2.04}, "birefringence_at_long_wavelengths": 0.042, "birefringence_at_589_nm": 0.041, "abbe_number": 32, "onset_of_direct_absorption_at_1_per_μm_eV": 4.7, "onset_above_band_gap_eV": 1.11, "onset_of_direct_absorption_at_10_per_μm_eV": 4.87, "direct_absorption_at_589_nm_per_μm": 0, "efficiency_of_an_ideal_solar_cell_0.5_μm_thick_by_direct_absorption_percent": 0.0}, "structure": {"cell": {"a": 4.031, "c": 22.737}, "sites": [["Rb", "4e", 0, 0, 0.1931], ["Ba", "2a", 0, 0, 0], ["Ta", "4e", 0, 0, 0.405], ["O", "2b", 0, 0, 0.5], ["O", "4e", 0, 0, 0.3239], ["O", "8g", 0, 0.5, 0.0881]], "relaxed_in": "r²SCAN", "starting_structure": "a calculated one, made by putting other elements into a structure from the Materials Project or the Crystallography Open Database and relaxing it with the learned potential PET-OMat"}, "ground_state": {"method": "r²SCAN", "program": "dft", "energy_above_hull_meV_per_atom": 0, "magnetic_order": "none"}, "notes_on_the_results": {"notes": ["Every transition is moved up by 0.99 eV, which makes the least direct gap 3.94 eV, as in HSE06. The band gap in HSE06 is 3.59 eV, and without phonons nothing is absorbed between the two.", "The transition across r²SCAN's least direct gap, at the zone-boundary point k = (0, 0, 1), is weak: its Kane energy 2|p|²/m is 0.12 eV, as a mean over polarisations (0.17 across c and 0.00 along c). That is summed over the 2 transitions within about 0.03 eV of the lowest. The first transition at that point whose mean Kane energy is 1 eV or more lies 0.77 eV higher.", "Direct absorption that is under 1 per μm, but can still matter in a thick piece, begins at the least direct gap of 3.94 eV.", "Some polarisation reaches 1 per μm at 4.69 eV, and at 5.50 eV all of them do, a spread of 0.81 eV. By axis, it is first reached at 4.69 eV across c and 5.50 eV along c.", "Up to 11 eV, the mean ε₂, smoothed by 0.1 eV, has a peak of 5.5 at 7.5 eV.", "Spin–orbit coupling, which is left out, narrows the least direct gap by 0.07 eV, and may move the onsets by as much."]}, "run_times": {"this_property": ["HSE06 single point with band energies (12 atoms, 49 k-points, bands at 4 k-points): 56 s on 16 vCPUs (Intel Xeon).", "r²SCAN single point with independent-particle optics (12 atoms, 100 k-points, 50-point k-mesh for the optics, 102 bands, k·p interpolation between the k-points): 32 s on 4 vCPUs (AMD EPYC).", "r²SCAN single point with independent-particle optics (12 atoms, 100 k-points, 1 k-point for the optics, 36 empty bands): 15 s on 4 vCPUs (Intel Xeon).", "Together these used 18 vCPU-minutes."]}}